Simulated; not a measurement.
{"formula": "K2LuIrO6", "space_group": "Fm-3m", "property": "electric field gradients and quadrupole couplings", "method": {"name": "r²SCAN", "program": "dft", "known_error": "In our tests on 74 crystals, none a known magnet or with a U, 83 quadrupole couplings lay typically 10% from the measured ones, but small ones can be far off, and in four salts with nearly degenerate d orbitals Fe's Mössbauer splittings were mostly 1.6 to 3 times too large."}, "notes": ["The gradients are for atoms at rest. Vzz is the tensor's principal value of largest size. A coupling is the size of eQVzz/h, for the isotope's tabulated quadrupole moment Q (Stone, IAEA, INDC(NDS)-0833, 2021).", "Spin–orbit coupling is left out, which can move the gradients at and beside Lu and Ir. In our tests it moved some heavy elements' by next to nothing, and Bi's in Bi₂Se₃ by over half.", "The gradients are those of the magnetic state, whose order, uneven filling of the orbitals or slight distortion can give a site a gradient or an asymmetry that the structure's symmetry forbids. Where it makes a site's atoms differ, the largest is given. An NQR line leaves out the hyperfine field of that order, which would split it.", "The remaining notes are on the crystal's structure and ground state.", "Without a U, r²SCAN can turn an insulating oxide or halide with moments into a metal.", "The magnetic orders were compared without spin–orbit coupling, which is strong on Ir, and can change which is lowest.", "r²SCAN can give a metal moments that are too large, or that the real one lacks, and can choose the wrong order."], "caution": "Some of these results are doubtful; see the notes after them.", "values": {"sites": {"K": {"Vzz_1e21_V_per_m2": -0.03}, "Lu": {"Vzz_1e21_V_per_m2": -0.05, "asymmetry": 0.0, "isotope": "175Lu", "quadrupole_coupling_size_MHz": 4.35, "highest_NQR_line_MHz": 0.932}, "Ir": {"Vzz_1e21_V_per_m2": null}, "O": {"Vzz_1e21_V_per_m2": 6.6, "asymmetry": 0.05, "Vzz_axis": "along ⟨100⟩ (towards a neighbouring Ir)", "isotope": "17O", "quadrupole_coupling_size_MHz": 4.09, "highest_NQR_line_MHz": 1.23}}}, "structure": {"cell": {"a": 8.145}, "sites": [["K", "8c", 0.25, 0.25, 0.25], ["Lu", "4a", 0, 0, 0], ["Ir", "4b", 0.5, 0.5, 0.5], ["O", "24e", 0.2675, 0, 0]], "relaxed_in": "r²SCAN", "starting_structure": "a guess, made by putting other elements into another crystal's structure, and relaxing or resizing it with learned potentials"}, "ground_state": {"method": "r²SCAN", "program": "dft", "energy_above_hull_meV_per_atom": 7, "magnetic_order": "antiferromagnetic"}, "notes_on_the_results": {"notes": ["In 10²¹ V/m², Vzz comes out as −2.15 (asymmetry 0.00) at Ir. That isn't given as a value, since this run lacks the harder PAW data that we use for that element.", "Among the atoms of O, Vzz lies along 3 different directions.", "By Löwdin's projections, O's p orbital along the axis of Vzz holds 1.54 electrons, and the two across it 1.70 each on average. These counts move charge from anions to cations, so they compare only between sites with like neighbours, and to about 0.03 electron. In our tests an imbalance of under 0.2 electron followed the gradient poorly.", "At K and Lu, a coarser mesh of k-points may change the gradient by up to a quarter, or by 0.04 × 10²¹ V/m² where it is small.", "At K the asymmetry comes out as 0.00, and 39K's coupling and highest NQR line as 0.041 and 0.021 MHz. Only Vzz is given as a value, and it shows only that the gradient is near zero, since in a metal so small a one may be mostly the k-mesh's noise."]}, "run_times": {"this_property": ["r²SCAN single point with electric field gradients, 2 runs (20 atoms, spin-polarised): 28 s (864 k-points) and 55 s (392 k-points) on 16 vCPUs.", "r²SCAN single point (20 atoms, 392 k-points, spin-polarised): 59 s on 16 vCPUs (Intel Xeon).", "Together these used 38 vCPU-minutes."]}}